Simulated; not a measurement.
{"formula": "C12H14IN6O2S", "space_group": "P-1", "property": "Bader charges", "method": {"name": "r²SCAN+rVV10, with Bader's analysis of the density", "program": "our DFT code", "known_error": "In our tests on over 100 crystals, our DFT code's and VASP's mean charges of an element differed by 0.01 e in the median, and by about 0.3 e at most, in perchlorates, where our DFT code's match a calculation with all the electrons."}, "notes": ["Sites are numbered by element in the order of the structure's list, and are given only where an element's atoms differ by 0.05 e or more.", "A Bader charge is not an oxidation state: in a salt it's usually smaller, and in an alloy it also counts how the atoms share the space.", "Our own script averages the atoms' charges, and gives any maximum of the density on a bond between two like atoms of a non-metal or metalloid to those atoms.", "The values leave out spin–orbit coupling.", "The remaining notes are on the crystal's structure and ground state.", "r²SCAN+rVV10 can choose the wrong magnetic order, or give one to a crystal that really has none."], "caution": "The crystal's structure or ground state is in some doubt; see the notes after the results.", "structure": {"cell": {"a": 7.286, "b": 9.845, "c": 12.371, "alpha": 105.85, "beta": 96.97, "gamma": 113.22}, "sites": [["C", "2i", 0.0231, 0.3356, 0.0263], ["C", "2i", 0.042, 0.2842, 0.913], ["C", "2i", 0.0588, 0.8754, 0.1507], ["C", "2i", 0.1788, 0.9797, 0.1009], ["C", "2i", 0.1888, 0.9153, 0.9854], ["C", "2i", 0.2918, 0.1465, 0.1616], ["C", "2i", 0.3088, 0.0191, 0.9285], ["C", "2i", 0.4157, 0.2474, 0.1062], ["C", "2i", 0.4188, 0.1838, 0.9883], ["C", "2i", 0.4133, 0.0465, 0.7642], ["C", "2i", 0.4791, 0.7892, 0.1846], ["C", "2i", 0.4771, 0.7202, 0.0712], ["H", "2i", 0.079, 0.4177, 0.3259], ["H", "2i", 0.0475, 0.9203, 0.2386], ["H", "2i", 0.0515, 0.6661, 0.5872], ["H", "2i", 0.1016, 0.4602, 0.08], ["H", "2i", 0.1494, 0.7499, 0.7327], ["H", "2i", 0.1339, 0.3673, 0.8758], ["H", "2i", 0.1427, 0.5746, 0.6562], ["H", "2i", 0.2112, 0.2217, 0.5309], ["H", "2i", 0.3131, 0.0944, 0.4982], ["H", "2i", 0.3154, 0.2054, 0.4164], ["H", "2i", 0.3989, 0.7195, 0.2334], ["H", "2i", 0.3989, 0.5934, 0.0271], ["H", "2i", 0.4096, 0.9873, 0.6752], ["H", "2i", 0.4692, 0.2924, 0.5541], ["O", "2i", 0.3474, 0.509, 0.3163], ["O", "2i", 0.3662, 0.5328, 0.6076], ["N", "2i", 0.0645, 0.6418, 0.6628], ["N", "2i", 0.0879, 0.7603, 0.9237], ["N", "2i", 0.2991, 0.2249, 0.2704], ["N", "2i", 0.3087, 0.9536, 0.8181], ["N", "2i", 0.3291, 0.2043, 0.5009], ["N", "2i", 0.481, 0.6002, 0.8274], ["S", "2i", 0.4563, 0.4115, 0.2958], ["I", "2i", 0.1438, 0.793, 0.4285]], "relaxed_in": "r²SCAN+rVV10", "starting_structure": "a measured one from the Crystallography Open Database"}, "values": {"mean_charges_e": {"C": 0.27, "H": 0.32, "O": -1.39, "N": -1.29, "S": 3.51, "I": -0.71}, "charges_of_unlike_sites_e": {"C1": 0.57, "C2": -0.03, "C3": -0.02, "C4": 0.0, "C5": 0.57, "C6": 0.55, "C7": 0.56, "C8": 0.57, "C9": 0.01, "C10": 0.55, "C11": -0.02, "C12": -0.02, "H1": 0.51, "H2": 0.09, "H3": 0.45, "H4": 0.06, "H5": 0.53, "H6": 0.09, "H7": 0.49, "H8": 0.47, "H9": 0.47, "H10": 0.51, "H11": 0.1, "H12": 0.08, "H13": 0.08, "H14": 0.5, "N1": -1.19, "N2": -1.28, "N3": -1.4, "N4": -1.31, "N5": -1.18, "N6": -1.4}, "mean_basin_volumes_Å3": {"C": 9.4, "H": 4.5, "O": 17.9, "N": 16.5, "S": 4.8, "I": 55.6}}, "ground_state": {"method": "r²SCAN+rVV10", "program": "our DFT code", "energy_above_hull_meV_per_atom": 181, "magnetic_order": "ferromagnetic", "kind_of_order_is_decided_in_this_method": false}, "notes_on_the_results": {"notes": ["The remaining notes are on the crystal's structure and ground state.", "The magnetic order is undecided, since no order with opposed spins was tried.", "Where a spin is spread over several atoms, as here, the gap in r²SCAN+rVV10 was typically about half of HSE06's in our tests."]}, "run_times": {"this_property": ["Our DFT code, r²SCAN+rVV10 single point with Bader charges (72 atoms, 60 k-points, spin-polarised): 1.8 min on 16 vCPUs (AMD EPYC)."]}}